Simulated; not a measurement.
{"formula": "SrIrO4", "space_group": "Cmc2_1", "property": "band gap and magnetic moments under pressure", "method": {"name": "r²SCAN, from cells of slightly less and more volume with the shape and atoms relaxed, at 0 K", "program": "dft", "known_error": "In our tests of r²SCAN on nine mostly stiff crystals without moments, the gap's dE/d ln V was on average 1.0 eV from the measured one and its dE/dP 7 meV per GPa, though a soft crystal's error per GPa can be many times that, and those tests say nothing of a magnet's slopes."}, "notes": ["The remaining notes are on the crystal's structure and ground state.", "The ground state's two gaps alone don't show whether spin–orbit coupling has inverted the bands.", "With spin–orbit coupling a gap in r²SCAN is usually too narrow, unless the bands are inverted, so it needn't be nearer the real one than the gap without.", "The magnetic orders were compared without spin–orbit coupling, which is strong on Ir, and can change which is lowest.", "r²SCAN can choose the wrong magnetic order, or give one to a crystal that really has none."], "caution": "Some of these results are doubtful; see the notes after them.", "structure": {"cell": {"a": 3.831, "b": 14.413, "c": 5.753}, "sites": [["Sr", "4a", 0, 0.1548, 0], ["Ir", "4a", 0, 0.4132, 0.0528], ["O", "4a", 0, 0.0778, 0.5707], ["O", "4a", 0, 0.3035, 0.2306], ["O", "4a", 0, 0.3472, 0.782], ["O", "4a", 0, 0.4687, 0.3846]], "relaxed_in": "r²SCAN", "starting_structure": "a calculated one from the Alexandria database"}, "values": {"gap_slope_with_pressure_meV_per_GPa": -5.9, "gap_slope_with_log_volume_eV": 0.59, "least_direct_gap_slope_with_log_volume_eV": 1.27, "log_moment_slope_with_log_volume": 0.05, "hydrostatic_bulk_modulus_GPa": 101}, "ground_state": {"method": "r²SCAN", "program": "dft", "energy_above_hull_meV_per_atom": 64, "band_gap_eV": 0.3, "band_gap_with_spin_orbit_eV": 0.14, "magnetic_order": "antiferromagnetic"}, "notes_on_the_results": {"notes": ["With 1% less and more volume (steps of 0.01 in ln V), and the shape and atoms relaxed, in the same magnetic order, the pressure changes by +1.02 and −0.99 GPa, which is a bulk modulus of 101 GPa. Each 1% of volume changes a by 0.09%, b by 0.62% and c by 0.29%.", "The r²SCAN gap changes by −6 meV when squeezed and by +6 meV when stretched, so dE/d ln V is 0.59 eV and dE/dP is −5.9 meV per GPa.", "The least direct gap changes by −13 meV when squeezed and by +13 meV when stretched, so its dE/d ln V is 1.27 eV and its dE/dP is −12.6 meV per GPa.", "The integral of the spin density's size, which is 0.42 μB per atom, changes by −0.06% when squeezed and by +0.05% when stretched, so d ln m/d ln V is 0.05.", "A slope of under 1 eV in the volume is within the method's error, so even its sign is unsure.", "Spin–orbit coupling more than halves the gap in r²SCAN, so these values, which leave it out, may be far off.", "The remaining notes are on the crystal's structure and ground state.", "Another structure of this formula, one built by analogy with a form of SrUO₄, in space group Pbcm, lies 51 meV per atom below the crystal.", "Without a U, the gap in r²SCAN of a compound with moments on an open d shell can be several times too narrow."]}, "run_times": {"this_property": ["r²SCAN relaxation in a fixed cell, 7 runs (24 atoms, 120 k-points, spin-polarised): from 24 s (1 step) to 70 s (6 steps) on 16 vCPUs (AMD EPYC), summing to 5.6 min.", "r²SCAN single point with band energies, 3 runs (24 atoms, 120 k-points, bands at 145 k-points, spin-polarised): 69 to 80 s each on 16 vCPUs (AMD EPYC), summing to 3.7 min.", "Together these used 2.5 vCPU-hours."]}}